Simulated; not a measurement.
{"material": "amorphous SiO₂/largely crystalline HfO₂ with an oxide layer of 50% Al and 50% Sc", "family": "dipole layers between amorphous silica and largely crystalline hafnia", "design": {"dopant": "Sc", "codopant": "Al", "share": 50}, "added_cations_1e14_per_cm2": {"Al": 3.63, "Sc": 3.63}, "method": "Learned potentials made this structure. NEP89 quenched the two films, and PET-MAD relaxed them, and then, with every mass set to 25 u, melted the middle of the stack at 5000 K, held it at 3200 K for 4.5 ps, cooled it to 1400 K in 9 ps and then to 100 K, and relaxed it. r²SCAN at 500 eV (PAW, Γ point, dipole correction) then relaxed it for up to 12 steps, towards 0.12 eV/Å. Atoms tagged 0 stayed where the potentials put them, and those tagged 2 moved as one body. The undoped stacks' and crystalline oxides' values were calculated beforehand in the DFT code, with the same PAW files. A threshold shift is the vacuum step of a blank, which is the same stack with a layer of HfO₂, less this stack's.", "check_against_measurements": "This method missed its check: for six elements, differences between mean shifts were 0.32 V off, where 0.25 was allowed and predicting no change gives 0.44. That supports a large change's direction, and not its size. The other quantities are unchecked. Measured with Al alone, in other stacks: +40 mV for each 10¹⁴/cm² (Suarez-Segovia et al., IEEE Electron Device Letters), and +0.12 V for 0.56 nm of its oxide (Zheng et al., IEEE Transactions on Electron Devices, 2022). Measured with Sc alone, in other stacks: −0.05 V for a whole film of its oxide, with fixed charge taken out (Adachi et al., ECS Transactions 11(4), 157, 2007).", "limits": "There is no silicon channel, gate metal or fixed charge, and the layer was put at the interface by hand. The potentials have no explicit long-range electrostatics. PET-MAD's energies favour large dipoles more than r²SCAN's do, so it probably exaggerates differences between layers. The slab's free faces can set its gap. The melt's height is fixed by an assumed volume for each oxide, which the added thickness mostly repeats.", "note": "This is one small glass. Its step scatters from glass to glass by 0.6 to 1.2 V, depending on the layer, so only the mean of many is a prediction. A state's shares are as the DFT code divides it among the atoms, and another division would give other shares.", "zero_of_the_shifts": "The blank only adds HfO₂ to HfO₂, which should shift nothing, yet its vacuum step lies 0.26 ± 0.05 V from that of the stack with no layer, for an unknown cause. So the zero of these shifts is unsure by about that much, and those from the blank were mostly more negative than the measured ones. This layer's mean shift is negative from the blank and positive from the stack with no layer, so the calculation doesn't show which way it moves a threshold.", "threshold_shift_of_all_cells_V": {"mean": -0.108, "standard_error": 0.071, "cells": 127, "mean_from_the_stack_with_no_layer": 0.156}, "r2SCAN": {"vacuum_step_hafnia_less_silica_eV": -1.345, "slab_gap_eV": 4.059, "highest_filled_state_shares": {"O": 0.96, "Si": 0.0, "Hf": 0.03, "Al": 0.0, "Sc": 0.01}, "lowest_empty_state_shares": {"O": 0.43, "Si": 0.0, "Hf": 0.46, "Al": 0.0, "Sc": 0.1}, "threshold_shift_V": 0.175, "largest_force_left_eV_per_angstrom": 0.116, "dopants": {"Al": {"effective_coordination_number": 4.09, "oxygen_bond_angstrom": 1.794, "share_of_its_oxygens_on_Si": 0.47, "share_of_its_oxygens_on_Hf": 0.6}, "Sc": {"effective_coordination_number": 4.65, "oxygen_bond_angstrom": 2.046, "share_of_its_oxygens_on_Si": 0.15, "share_of_its_oxygens_on_Hf": 0.8}}, "Si_O_Si_bridges": 42, "oxygens_on_one_Si": 12, "O_O_bonds": 0}, "structure_from_the_learned_potentials": {"cell_angstrom": [10.5, 10.5, 28.0], "elements": "O O O O O Si Si O O O O O O O Si O O Si O O O Si Si Si Si O O Si O O O Si O Si O O O O O O O Si O O O Si O Si O O Si Si O O Si O Si O O Si Si O O O Si O Si O O Si O Si Hf Hf Hf Hf Hf O O O O Hf O O Hf O Hf Hf Hf O O O O Hf O Hf O O O O O O O O O O O O O O O Hf Hf O Hf O Hf O O O Hf O Hf O O O O Hf O Hf O Hf Hf Hf O O O O O O O O O Hf O O Al O Sc O Sc O Al O O Al O Sc Al O Sc O O O", "tags": "11101111001111100001111010001011000001101101100001000001001011000110000121212121212221212211122211122221221121121221221211112211111121221221221111111111111111111111", "positions_angstrom": [[3.329, 8.733, 12.458], [2.566, 7.633, 10.216], [2.181, 4.663, 9.857], [6.349, 4.383, 5.561], [6.652, 8.634, 9.452], [3.452, 7.434, 11.545], [2.16, 3.772, 11.202], [5.018, 7.097, 11.219], [3.03, 7.819, 5.913], [0.044, 4.913, 8.291], [10.137, 0.41, 9.729], [9.283, 4.414, 13.492], [8.752, 9.208, 12.125], [6.96, 3.401, 12.245], [3.087, 8.948, 14.048], [4.617, 9.996, 6.082], [5.6, 1.878, 5.567], [1.66, 4.864, 8.348], [2.139, 3.711, 7.315], [3.537, 3.822, 12.008], [7.751, 6.988, 11.261], [6.623, 2.025, 11.523], [2.468, 8.91, 9.217], [7.954, 4.515, 5.825], [6.408, 7.233, 10.38], [3.749, 8.804, 8.262], [10.024, 2.492, 7.247], [2.183, 3.877, 5.694], [5.806, 2.466, 10.191], [4.959, 3.397, 7.641], [1.637, 9.503, 14.358], [10.323, 3.29, 13.042], [3.728, 3.622, 5.265], [8.817, 10.15, 5.961], [9.662, 0.844, 5.23], [1.021, 2.878, 5.099], [1.15, 9.013, 8.26], [7.864, 1.136, 10.946], [6.416, 6.326, 9.021], [2.187, 6.271, 7.753], [0.93, 4.35, 12.23], [2.881, 1.149, 10.633], [5.723, 0.973, 8.04], [9.575, 8.372, 9.717], [2.376, 10.202, 10.161], [6.803, 7.678, 8.112], [1.872, 5.429, 5.286], [10.202, 9.527, 8.744], [5.679, 7.827, 6.943], [3.651, 1.014, 12.008], [5.149, 3.364, 6.013], [10.038, 2.383, 5.619], [9.385, 9.998, 7.463], [8.171, 4.303, 7.441], [5.798, 0.552, 6.458], [3.575, 1.781, 9.297], [9.48, 3.697, 8.189], [8.848, 3.365, 5.079], [9.89, 2.132, 12.004], [4.233, 8.568, 6.748], [9.153, 7.924, 11.249], [9.246, 2.98, 9.621], [7.244, 10.468, 6.078], [8.555, 5.945, 5.309], [9.135, 7.288, 6.028], [1.698, 2.265, 10.86], [5.035, 2.22, 8.796], [8.223, 7.359, 7.387], [0.26, 7.228, 6.206], [1.817, 6.752, 6.241], [8.934, 8.699, 5.226], [9.371, 1.611, 10.525], [1.068, 1.435, 22.485], [7.843, 3.185, 17.278], [3.662, 3.185, 21.4], [10.136, 8.48, 18.679], [8.911, 6.685, 21.377], [3.984, 3.283, 19.226], [2.546, 4.934, 21.104], [3.766, 6.877, 19.304], [7.791, 4.936, 21.092], [4.788, 5.12, 18.756], [5.033, 3.189, 22.873], [7.475, 10.179, 22.91], [6.327, 1.434, 22.496], [1.239, 9.869, 19.064], [3.663, 6.687, 21.397], [7.498, 9.919, 13.492], [8.909, 10.185, 21.376], [2.22, 3.183, 22.921], [1.283, 4.841, 17.112], [9.502, 3.165, 19.038], [5.26, 5.096, 14.106], [6.328, 4.935, 22.493], [10.278, 3.185, 22.852], [1.072, 4.932, 22.487], [6.683, 10.326, 15.444], [8.99, 10.132, 19.189], [8.965, 1.536, 16.992], [5.072, 1.441, 20.914], [5.073, 8.435, 20.913], [7.476, 6.685, 22.908], [2.218, 6.685, 22.913], [6.783, 8.96, 17.561], [7.792, 8.434, 21.089], [10.32, 1.438, 20.895], [10.383, 10.026, 17.06], [4.041, 10.064, 19.271], [10.32, 8.439, 20.897], [6.325, 4.584, 17.654], [7.048, 3.818, 15.461], [6.329, 8.432, 22.492], [2.278, 6.22, 15.985], [7.476, 3.186, 22.91], [1.072, 8.436, 22.484], [6.472, 1.886, 18.041], [3.661, 10.188, 21.396], [5.032, 10.188, 22.868], [9.08, 7.996, 16.961], [2.217, 10.186, 22.917], [2.518, 8.422, 18.562], [6.273, 6.632, 19.027], [8.295, 10.108, 16.708], [9.074, 6.674, 19.248], [10.279, 6.686, 22.851], [5.032, 6.687, 22.873], [4.226, 8.434, 17.308], [5.462, 8.414, 18.883], [2.741, 6.25, 12.457], [0.031, 1.133, 18.418], [8.959, 4.976, 17.281], [10.42, 5.103, 18.654], [8.909, 3.186, 21.377], [1.986, 2.9, 15.626], [2.544, 1.437, 21.102], [10.32, 4.933, 20.899], [9.023, 9.721, 14.821], [2.547, 8.439, 21.103], [5.07, 4.94, 20.914], [3.564, 2.115, 14.78], [10.276, 10.191, 22.85], [7.791, 1.434, 21.098], [0.828, 6.751, 14.568], [5.55, 8.564, 15.583], [6.425, 8.37, 13.754], [4.068, 5.342, 16.798], [4.362, 1.069, 13.584], [6.096, 1.027, 12.799], [4.822, 1.507, 18.865], [4.258, 10.012, 14.482], [7.725, 6.56, 17.57], [1.59, 7.975, 16.829], [0.872, 6.148, 12.91], [10.337, 7.043, 11.885], [2.527, 4.678, 14.643], [5.664, 5.072, 15.89], [1.461, 1.973, 17.35], [7.312, 4.614, 13.624], [3.716, 4.9, 13.354], [6.407, 6.715, 15.992], [0.215, 8.699, 15.401], [3.631, 7.617, 14.874], [1.076, 6.963, 19.021], [0.568, 2.633, 14.317]]}, "structure_after_r2SCAN": {"cell_angstrom": [10.5, 10.5, 28.0], "elements": "O O O O O Si Si O O O O O O O Si O O Si O O O Si Si Si Si O O Si O O O Si O Si O O O O O O O Si O O O Si O Si O O Si Si O O Si O Si O O Si Si O O O Si O Si O O Si O Si Hf Hf Hf Hf Hf O O O O Hf O O Hf O Hf Hf Hf O O O O Hf O Hf O O O O O O O O O O O O O O O Hf Hf O Hf O Hf O O O Hf O Hf O O O O Hf O Hf O Hf Hf Hf O O O O O O O O O Hf O O Al O Sc O Sc O Al O O Al O Sc Al O Sc O O O", "tags": "11101111001111100001111010001011000001101101100001000001001011000110000121212121212221212211122211122221221121121221221211112211111121221221221111111111111111111111", "positions_angstrom": [[3.724, 8.9, 12.15], [2.582, 7.677, 10.166], [2.285, 4.707, 9.804], [6.349, 4.383, 5.561], [6.685, 8.612, 9.471], [3.589, 7.506, 11.402], [2.306, 3.815, 11.134], [5.097, 6.966, 11.122], [3.03, 7.819, 5.913], [0.044, 4.913, 8.291], [10.144, 0.404, 9.75], [9.547, 4.638, 13.377], [8.977, 9.253, 11.97], [7.309, 3.745, 11.927], [3.339, 9.239, 13.688], [4.617, 9.996, 6.082], [5.6, 1.878, 5.567], [1.66, 4.864, 8.348], [2.139, 3.711, 7.315], [3.707, 3.895, 11.896], [7.833, 6.962, 11.298], [6.768, 2.343, 11.442], [2.469, 8.96, 9.199], [7.954, 4.515, 5.825], [6.504, 7.19, 10.371], [3.749, 8.804, 8.262], [10.024, 2.492, 7.247], [2.183, 3.877, 5.694], [6.004, 2.616, 10.06], [4.959, 3.397, 7.641], [1.844, 9.73, 13.819], [10.512, 3.424, 12.988], [3.728, 3.622, 5.265], [8.817, 10.15, 5.961], [9.662, 0.844, 5.23], [1.021, 2.878, 5.099], [1.15, 9.013, 8.26], [7.96, 1.206, 11.116], [6.514, 6.301, 9.006], [2.187, 6.271, 7.753], [1.116, 4.424, 12.142], [2.917, 1.188, 10.634], [5.723, 0.973, 8.04], [9.574, 8.315, 9.621], [2.385, 10.272, 10.112], [6.803, 7.678, 8.112], [1.872, 5.429, 5.286], [10.202, 9.527, 8.744], [5.679, 7.827, 6.943], [3.643, 1.106, 12.026], [5.149, 3.364, 6.013], [10.038, 2.383, 5.619], [9.385, 9.998, 7.463], [8.171, 4.303, 7.441], [5.798, 0.552, 6.458], [3.683, 1.833, 9.359], [9.48, 3.697, 8.189], [8.848, 3.365, 5.079], [10.019, 2.217, 12.016], [4.233, 8.568, 6.748], [9.258, 7.906, 11.179], [9.254, 2.969, 9.62], [7.244, 10.468, 6.078], [8.555, 5.945, 5.309], [9.135, 7.288, 6.028], [1.754, 2.333, 10.8], [5.104, 2.255, 8.785], [8.223, 7.359, 7.387], [0.26, 7.228, 6.206], [1.817, 6.752, 6.241], [8.934, 8.699, 5.226], [9.475, 1.648, 10.56], [1.355, 1.92, 22.039], [8.15, 3.645, 16.915], [3.949, 3.671, 20.954], [10.432, 8.928, 18.226], [9.197, 7.171, 20.931], [4.278, 3.768, 18.797], [2.833, 5.419, 20.659], [4.058, 7.355, 18.866], [8.078, 5.422, 20.646], [5.089, 5.599, 18.34], [5.32, 3.675, 22.428], [7.762, 10.665, 22.464], [6.614, 1.919, 22.05], [1.502, 10.332, 18.651], [3.95, 7.172, 20.952], [7.739, 10.354, 13.086], [9.195, 10.67, 20.93], [2.506, 3.668, 22.475], [1.619, 5.185, 16.823], [9.7, 3.654, 18.658], [5.503, 5.367, 13.76], [6.614, 5.42, 22.048], [10.564, 3.67, 22.406], [1.359, 5.418, 22.041], [6.937, 10.735, 15.03], [9.256, 10.574, 18.759], [9.252, 1.995, 16.612], [5.359, 1.927, 20.469], [5.36, 8.921, 20.467], [7.763, 7.171, 22.462], [2.505, 7.171, 22.468], [7.097, 9.352, 17.108], [8.079, 8.92, 20.643], [10.606, 1.924, 20.449], [10.661, 10.486, 16.637], [4.318, 10.532, 18.822], [10.607, 8.924, 20.451], [6.653, 5.043, 17.289], [7.353, 4.248, 15.097], [6.616, 8.918, 22.046], [2.544, 6.654, 15.678], [7.762, 3.672, 22.464], [1.358, 8.922, 22.039], [6.752, 2.324, 17.634], [3.948, 10.674, 20.951], [5.318, 10.674, 22.423], [9.381, 8.446, 16.494], [2.504, 10.671, 22.472], [2.824, 8.928, 18.142], [6.565, 7.113, 18.586], [8.576, 10.578, 16.281], [9.351, 7.163, 18.806], [10.565, 7.172, 22.405], [5.319, 7.172, 22.427], [4.531, 8.87, 16.893], [5.772, 8.89, 18.455], [2.853, 6.386, 12.327], [0.27, 1.557, 18.079], [9.289, 5.446, 16.848], [10.697, 5.567, 18.261], [9.196, 3.671, 20.931], [2.228, 3.331, 15.51], [2.831, 1.923, 20.656], [10.607, 5.419, 20.453], [9.289, 10.229, 14.407], [2.834, 8.924, 20.658], [5.357, 5.425, 20.468], [3.832, 2.515, 14.718], [10.563, 10.676, 22.405], [8.078, 1.92, 20.653], [0.996, 7.037, 14.374], [5.836, 8.96, 15.186], [6.571, 8.858, 13.305], [4.375, 5.759, 16.405], [4.492, 1.432, 13.497], [6.14, 1.515, 12.716], [5.07, 1.986, 18.407], [4.402, 10.334, 14.286], [8.02, 7.016, 17.12], [1.873, 8.482, 16.432], [1.021, 6.213, 12.818], [10.433, 6.994, 11.751], [2.714, 5.018, 14.408], [5.963, 5.452, 15.512], [1.805, 2.408, 17.224], [7.599, 5.057, 13.251], [3.927, 5.094, 13.134], [6.714, 7.097, 15.518], [0.432, 9.102, 14.992], [3.865, 7.918, 14.541], [1.371, 7.418, 18.576], [0.798, 2.838, 14.266]]}, "run_times": ["melt and quench of 2 cells with the learned potential PET-MAD, 64 runs (164 atoms): 2,060 to 5,225 s each on 4 vCPUs (AMD EPYC, Intel Xeon).", "r²SCAN relaxation, 128 runs (164 atoms): 98 to 963 s each on 16 vCPUs (AMD EPYC, Intel Xeon).", "HSE06 single point, 4 runs (164 atoms): 377 to 1,376 s each on 16 vCPUs (AMD EPYC, Intel Xeon)."]}